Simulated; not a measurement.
{"material": "amorphous SiO₂/largely crystalline HfO₂ with an oxide layer of 50% In and 50% U", "family": "dipole layers between amorphous silica and largely crystalline hafnia", "design": {"dopant": "U", "codopant": "In", "share": 50}, "added_cations_1e14_per_cm2": {"In": 3.63, "U": 3.63}, "method": "Learned potentials made this structure. NEP89 quenched the two films, and PET-MAD relaxed them, and then, with every mass set to 25 u, melted the middle of the stack at 5000 K, held it at 3200 K for 4.5 ps, cooled it to 1400 K in 9 ps and then to 100 K, and relaxed it. r²SCAN at 500 eV (PAW, Γ point, dipole correction) then relaxed it for up to 12 steps, towards 0.12 eV/Å. Atoms tagged 0 stayed where the potentials put them, and those tagged 2 moved as one body. The undoped stacks' and crystalline oxides' values were calculated beforehand in the DFT code, with the same PAW files. A threshold shift is the vacuum step of a blank, which is the same stack with a layer of HfO₂, less this stack's.", "check_against_measurements": "This method missed its check: for six elements, differences between mean shifts were 0.32 V off, where 0.25 was allowed and predicting no change gives 0.44. That supports a large change's direction, and not its size. The other quantities are unchecked. No measured shift was compared for In. No measured shift was compared for U.", "limits": "There is no silicon channel, gate metal or fixed charge, and the layer was put at the interface by hand. The potentials have no explicit long-range electrostatics. PET-MAD's energies favour large dipoles more than r²SCAN's do, so it probably exaggerates differences between layers. The slab's free faces can set its gap. The melt's height is fixed by an assumed volume for each oxide, which the added thickness mostly repeats.", "note": "This is one small glass. Its step scatters from glass to glass by 0.6 to 1.2 V, depending on the layer, so only the mean of many is a prediction. A state's shares are as the DFT code divides it among the atoms, and another division would give other shares.", "zero_of_the_shifts": "The blank only adds HfO₂ to HfO₂, which should shift nothing, yet its vacuum step lies 0.26 ± 0.05 V from that of the stack with no layer, for an unknown cause. So the zero of these shifts is unsure by about that much, and those from the blank were mostly more negative than the measured ones. This layer's mean shift is negative from the blank and positive from the stack with no layer, so the calculation doesn't show which way it moves a threshold.", "threshold_shift_of_all_cells_V": {"mean": -0.14, "standard_error": 0.062, "cells": 125, "mean_from_the_stack_with_no_layer": 0.115}, "r2SCAN": {"vacuum_step_hafnia_less_silica_eV": -1.676, "slab_gap_eV": 1.686, "highest_filled_state_shares": {"Si": 0.0, "O": 0.94, "Hf": 0.05, "U": 0.0, "In": 0.0}, "lowest_empty_state_shares": {"Si": 0.0, "O": 0.1, "Hf": 0.0, "U": 0.89, "In": 0.0}, "threshold_shift_V": 0.515, "largest_force_left_eV_per_angstrom": 0.569, "dopants": {"In": {"effective_coordination_number": 4.57, "oxygen_bond_angstrom": 2.122, "share_of_its_oxygens_on_Si": 0.26, "share_of_its_oxygens_on_Hf": 0.63}, "U": {"effective_coordination_number": 4.84, "oxygen_bond_angstrom": 2.041, "share_of_its_oxygens_on_Si": 0.14, "share_of_its_oxygens_on_Hf": 0.67}}, "Si_O_Si_bridges": 44, "oxygens_on_one_Si": 8, "O_O_bonds": 0}, "structure_from_the_learned_potentials": {"cell_angstrom": [10.5, 10.5, 30.0], "elements": "Si Si O O Si O Si O Si Si O O O O O O Si O O Si O O Si O O O O O Si O O O O Si O O Si Si O O Si O Si Si O O Si Si O O O O O O Si O O O O O O O Si O O Si O Si Si O O Si O O O O O O Hf O Hf O O O Hf O O O O O O O Hf O O Hf O O O Hf O Hf Hf Hf Hf O Hf O Hf Hf O Hf O O O O O Hf O O Hf Hf O O Hf Hf O O O O O O O O O Hf Hf O O O Hf O Hf Hf O O U O O O O O O O O O In O U O U O O O In In O In U O", "tags": "01010000111000011101111001001111111001100001110001010110001110011110111022211112211121111122122211112122122121122121211221212111121112221121111211111111111111111111111111", "positions_angstrom": [[4.026, 0.804, 6.08], [8.287, 3.333, 11.738], [7.85, 9.579, 5.234], [8.091, 5.958, 9.586], [6.425, 9.243, 5.992], [7.815, 1.216, 8.448], [9.622, 6.257, 5.909], [5.628, 2.714, 8.727], [4.687, 8.031, 10.1], [2.826, 2.371, 10.552], [2.161, 5.746, 17.225], [0.784, 2.546, 5.389], [5.471, 4.987, 5.44], [0.204, 5.222, 5.209], [9.85, 6.064, 7.528], [6.148, 7.639, 9.627], [6.87, 2.01, 9.508], [1.887, 10.114, 9.63], [6.724, 6.075, 7.501], [6.634, 6.2, 9.074], [10.393, 5.058, 9.92], [3.586, 3.765, 10.22], [0.433, 2.428, 12.667], [9.876, 7.841, 5.562], [8.093, 5.905, 5.4], [4.839, 9.284, 11.126], [2.8, 4.302, 5.328], [1.184, 4.244, 7.402], [9.186, 5.852, 10.727], [6.417, 0.896, 10.619], [1.833, 6.155, 8.736], [2.186, 2.047, 9.106], [5.554, 7.492, 19.419], [4.675, 3.996, 9.036], [5.585, 5.152, 9.656], [3.598, 0.368, 7.613], [8.024, 10.09, 8.357], [2.54, 7.156, 9.738], [3.77, 6.874, 10.854], [4.524, 2.376, 5.924], [1.084, 0.961, 5.692], [5.212, 10.276, 5.608], [9.383, 9.387, 5.804], [9.017, 8.961, 11.148], [9.646, 2.456, 11.707], [2.306, 8.727, 14.728], [1.238, 4.073, 5.79], [2.177, 0.593, 8.402], [4.113, 4.438, 7.581], [5.24, 0.261, 13.092], [6.049, 7.687, 5.593], [3.577, 8.164, 8.897], [2.629, 0.649, 5.212], [8.296, 9.385, 9.771], [8.17, 9.112, 13.982], [6.734, 9.429, 7.594], [9.28, 9.691, 7.409], [1.032, 0.646, 7.28], [7.695, 3.175, 10.224], [1.754, 2.336, 11.732], [1.411, 7.86, 10.629], [10.432, 10.447, 5.111], [4.257, 4.004, 6.024], [7.211, 2.856, 12.792], [0.601, 3.757, 13.535], [1.418, 9.434, 11.03], [10.379, 9.82, 11.297], [0.467, 5.274, 8.422], [5.151, 0.385, 11.474], [9.374, 7.372, 11.248], [3.934, 1.275, 10.954], [6.55, 6.152, 5.907], [5.393, 10.026, 24.077], [7.859, 8.607, 22.735], [2.843, 10.15, 24.19], [7.787, 10.383, 14.887], [7.53, 7.917, 17.083], [0.083, 1.4, 22.148], [2.477, 1.561, 19.454], [10.366, 10.177, 24.234], [9.695, 1.603, 23.881], [9.813, 8.862, 14.305], [3.209, 8.874, 19.38], [2.913, 3.139, 18.181], [9.462, 4.94, 23.748], [9.628, 9.657, 19.612], [4.48, 0.902, 19.688], [7.828, 4.719, 18.351], [5.15, 5.64, 22.018], [10.468, 5.069, 21.988], [2.954, 6.807, 24.118], [7.883, 4.755, 22.564], [5.944, 5.514, 19.264], [0.458, 3.266, 24.027], [8.328, 6.632, 24.208], [6.614, 10.211, 22.508], [5.731, 2.565, 17.787], [2.932, 0.573, 17.73], [7.537, 6.167, 20.566], [2.857, 7.386, 16.166], [5.422, 1.551, 22.272], [4.551, 9.741, 18.106], [4.098, 8.489, 23.629], [1.788, 3.262, 22.502], [9.785, 1.07, 20.182], [2.611, 8.516, 22.215], [1.499, 10.213, 22.584], [10.497, 4.992, 19.085], [4.15, 1.303, 23.881], [8.495, 9.507, 17.923], [0.171, 8.458, 22.23], [9.52, 8.282, 23.786], [0.268, 6.692, 24.09], [9.836, 7.8, 18.236], [2.688, 5.054, 22.274], [9.904, 10.352, 16.651], [5.675, 1.993, 24.889], [3.964, 7.456, 20.497], [6.487, 10.16, 18.413], [8.545, 3.212, 24.59], [6.824, 6.581, 22.691], [8.99, 4.732, 20.355], [7.934, 1.122, 23.16], [4.898, 0.374, 16.277], [4.217, 5.19, 23.783], [0.996, 8.584, 19.168], [4.572, 8.118, 16.952], [1.375, 10.43, 20.446], [5.215, 8.552, 21.9], [3.374, 3.267, 23.952], [7.198, 7.907, 14.296], [1.675, 8.574, 17.269], [0.147, 1.138, 13.639], [5.446, 7.019, 24.065], [2.628, 1.398, 22.36], [1.581, 6.717, 22.52], [6.761, 3.938, 16.488], [6.105, 3.561, 20.182], [5.906, 4.546, 24.569], [8.745, 2.806, 20.568], [6.158, 7.105, 15.8], [3.865, 5.559, 19.658], [2.061, 4.83, 19.047], [6.735, 3.06, 23.65], [8.073, 9.405, 12.376], [2.286, 9.74, 12.345], [6.445, 1.709, 19.544], [3.192, 3.569, 15.483], [2.264, 0.829, 15.145], [10.081, 5.528, 15.842], [8.7, 4.904, 11.926], [7.422, 0.4, 20.759], [4.515, 7.389, 14.561], [0.484, 1.722, 18.78], [5.519, 5.502, 17.278], [1.705, 6.935, 20.292], [3.964, 8.95, 13.359], [8.177, 2.66, 15.89], [3.896, 2.002, 16.322], [8.414, 1.201, 18.513], [0.811, 10.115, 14.867], [1.863, 3.252, 20.494], [7.382, 5.539, 15.56], [2.062, 6.144, 14.632], [9.687, 1.925, 17.035], [6.951, 1.577, 14.29], [0.742, 2.937, 16.242], [8.93, 6.234, 17.313], [1.239, 4.589, 15.382], [5.569, 2.837, 15.215]]}, "structure_after_r2SCAN": {"cell_angstrom": [10.5, 10.5, 30.0], "elements": "Si Si O O Si O Si O Si Si O O O O O O Si O O Si O O Si O O O O O Si O O O O Si O O Si Si O O Si O Si Si O O Si Si O O O O O O Si O O O O O O O Si O O Si O Si Si O O Si O O O O O O Hf O Hf O O O Hf O O O O O O O Hf O O Hf O O O Hf O Hf Hf Hf Hf O Hf O Hf Hf O Hf O O O O O Hf O O Hf Hf O O Hf Hf O O O O O O O O O Hf Hf O O O Hf O Hf Hf O O U O O O O O O O O O In O U O U O O O In In O In U O", "tags": "01010000111000011101111001001111111001100001110001010110001110011110111022211112211121111122122211112122122121122121211221212111121112221121111211111111111111111111111111", "positions_angstrom": [[4.026, 0.804, 6.08], [8.226, 3.374, 11.78], [7.85, 9.579, 5.234], [8.079, 5.967, 9.586], [6.425, 9.243, 5.992], [7.815, 1.216, 8.448], [9.622, 6.257, 5.909], [5.628, 2.714, 8.727], [4.68, 8.058, 10.115], [2.792, 2.423, 10.57], [2.149, 5.977, 17.221], [0.784, 2.546, 5.389], [5.471, 4.987, 5.44], [0.204, 5.222, 5.209], [9.85, 6.064, 7.528], [6.133, 7.648, 9.638], [6.875, 2.021, 9.505], [1.895, 10.086, 9.606], [6.724, 6.075, 7.501], [6.624, 6.214, 9.073], [10.379, 5.044, 9.916], [3.581, 3.786, 10.202], [0.426, 2.497, 12.729], [9.876, 7.841, 5.562], [8.093, 5.905, 5.4], [4.837, 9.327, 11.136], [2.8, 4.302, 5.328], [1.184, 4.244, 7.402], [9.182, 5.857, 10.714], [6.385, 0.926, 10.616], [1.848, 6.126, 8.761], [2.153, 2.033, 9.142], [5.456, 7.774, 19.472], [4.681, 4.003, 9.03], [5.581, 5.162, 9.66], [3.598, 0.368, 7.613], [8.024, 10.09, 8.357], [2.545, 7.148, 9.75], [3.766, 6.913, 10.892], [4.524, 2.376, 5.924], [1.084, 0.961, 5.692], [5.212, 10.276, 5.608], [9.383, 9.387, 5.804], [9.027, 8.951, 11.111], [9.574, 2.482, 11.867], [2.413, 9.172, 14.866], [1.238, 4.073, 5.79], [2.177, 0.593, 8.402], [4.113, 4.438, 7.581], [5.23, 0.34, 13.108], [6.049, 7.687, 5.593], [3.577, 8.154, 8.904], [2.629, 0.649, 5.212], [8.277, 9.365, 9.755], [8.176, 9.305, 13.921], [6.734, 9.429, 7.594], [9.28, 9.691, 7.409], [1.032, 0.646, 7.28], [7.712, 3.163, 10.246], [1.714, 2.529, 11.745], [1.384, 7.837, 10.606], [10.432, 10.447, 5.111], [4.257, 4.004, 6.024], [7.089, 2.985, 12.812], [0.517, 3.77, 13.712], [1.405, 9.411, 10.997], [10.373, 9.829, 11.26], [0.467, 5.274, 8.422], [5.124, 0.438, 11.479], [9.388, 7.371, 11.237], [3.874, 1.316, 11.02], [6.55, 6.152, 5.907], [5.293, 10.32, 24.133], [7.758, 8.901, 22.791], [2.743, 10.443, 24.246], [7.977, 10.723, 14.647], [7.487, 8.07, 17.23], [-0.014, 1.699, 22.196], [2.479, 1.797, 19.629], [10.266, 10.471, 24.29], [9.594, 1.897, 23.937], [9.798, 8.939, 14.279], [3.14, 9.109, 19.447], [2.888, 3.353, 18.238], [9.362, 5.234, 23.804], [9.587, 9.929, 19.751], [4.49, 1.159, 19.818], [7.78, 4.95, 18.402], [5.028, 5.964, 22.061], [10.373, 5.34, 22.04], [2.854, 7.101, 24.174], [7.783, 5.049, 22.62], [5.884, 5.797, 19.27], [0.358, 3.56, 24.083], [8.227, 6.926, 24.264], [6.514, 10.505, 22.564], [5.691, 2.788, 17.893], [2.962, 0.794, 17.918], [7.451, 6.452, 20.605], [2.85, 7.643, 16.174], [5.322, 1.844, 22.328], [4.543, 9.92, 18.19], [3.998, 8.783, 23.685], [1.688, 3.556, 22.558], [9.77, 1.367, 20.191], [2.51, 8.81, 22.271], [1.399, 10.506, 22.64], [10.418, 5.314, 19.15], [4.05, 1.597, 23.937], [8.396, 9.66, 18.118], [0.073, 8.74, 22.287], [9.42, 8.576, 23.842], [0.167, 6.986, 24.146], [9.774, 8.016, 18.422], [2.588, 5.348, 22.33], [9.716, 10.493, 16.766], [5.575, 2.287, 24.945], [3.886, 7.679, 20.576], [6.452, 10.369, 18.487], [8.445, 3.506, 24.646], [6.724, 6.875, 22.747], [8.901, 5.023, 20.412], [7.833, 1.416, 23.216], [4.794, 0.618, 16.316], [4.117, 5.484, 23.839], [0.944, 8.846, 19.238], [4.543, 8.335, 17.004], [1.345, 10.718, 20.519], [5.126, 8.834, 21.964], [3.274, 3.561, 24.008], [7.146, 8.225, 14.452], [1.592, 8.809, 17.292], [0.33, 1.111, 13.603], [5.346, 7.313, 24.121], [2.528, 1.692, 22.416], [1.481, 7.01, 22.576], [6.72, 4.13, 16.512], [6.047, 3.892, 20.244], [5.806, 4.839, 24.625], [8.671, 3.082, 20.588], [6.166, 7.293, 15.882], [3.794, 5.809, 19.662], [1.983, 5.094, 19.06], [6.635, 3.354, 23.706], [8.042, 9.378, 12.31], [2.3, 9.693, 12.291], [6.424, 2.02, 19.622], [2.805, 3.607, 15.545], [1.649, 1.133, 15.806], [10.233, 6.468, 15.769], [8.682, 4.936, 11.93], [7.342, 0.681, 20.813], [4.494, 7.528, 14.645], [0.501, 1.918, 18.765], [5.462, 5.701, 17.291], [1.645, 7.185, 20.341], [3.935, 8.998, 13.332], [8.024, 2.749, 15.938], [3.717, 2.228, 16.485], [8.376, 1.447, 18.576], [0.624, 10.216, 15.111], [1.794, 3.527, 20.53], [7.444, 5.728, 15.649], [2.124, 6.373, 14.59], [9.657, 2.126, 17.036], [6.691, 1.74, 14.329], [0.126, 3.873, 16.636], [9.004, 6.403, 17.38], [1.039, 5.014, 15.374], [5.375, 3.1, 15.318]]}, "run_times": ["melt and quench of 2 cells with the learned potential PET-MAD, 64 runs (170 atoms): 2,720 to 5,560 s each on 4 vCPUs (AMD EPYC, Intel Xeon).", "r²SCAN relaxation, 128 runs (170 atoms): 458 to 3,159 s each on 16 vCPUs (AMD EPYC, Intel Xeon).", "HSE06 single point, 4 runs (170 atoms): 828 to 1,350 s each on 16 vCPUs (AMD EPYC, Intel Xeon)."]}